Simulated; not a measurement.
{"property": "core-level binding energies and their shifts (XPS)", "surface": "bare TiN(100)", "species": "SiBr4 (silicon tetrabromide), after a reaction on the surface. It is split into Br3Si (bonded to the surface's Ti) and Br (bonded to the surface's Ti). Within the adsorbate 1 Br–Si bond opened.", "structure_from": "r²SCAN+rVV10 in our DFT code relaxed it, after a search with a learned potential. That search was for the whole adsorbate and met this product on the way, so other products may lie lower, and the barrier to it wasn't calculated. In that functional it lies at -3.15 eV from the clean slab and the free adsorbate.", "series": ["Core levels of the products of the adsorption of the compounds SiX4 on bare TiN(100), changing the ligands", "Core levels of the products of the adsorption of the compounds MBr4 on bare TiN(100), changing the central atom M", "Core levels of the products of the adsorption of SiBr4 on the metals, nitrides and oxides that meet in selective deposition, changing the surface"], "slab": "The slab was cut from the bulk crystal, with 4 atomic layers. The lowest 2 are held at the bulk's places. Here its cell has 52 Ti, 52 N, Si and 4 Br in all, on 1.16 nm², which makes 0.86 of the added species per nm².", "definition": "A binding energy is the energy that takes one electron out of that atom's core shell, with the other electrons relaxed and the nuclei held, as in the main line of an X-ray photoelectron spectrum (XPS). It counts from the Fermi level. For a shift from a gas, the clean face's work function is added. A shift is this line less the other, so that a positive one is a higher binding energy. Its initial-state part is the change in the depth of the shell's Kohn–Sham level without a hole, and its final-state part is the rest, which is negative where the hole is better screened. Satellites, multiplets and vibrations are left out.", "method": "Plane-wave PAW DFT in VASP 6.6.1, in r²SCAN, RPBE and PBEsol, all on that one structure, with a cutoff of 450 eV, real-space projectors, Gaussian smearing of 0.15 eV, a Γ-centred 3×3 mesh, and the Coulomb kernel cut off across the vacuum. The PAW files are Ti_sv, N_GW, Si_GW and Br_GW. Each energy is the difference of two self-consistent total energies, with and without the hole (ΔSCF). The hole is spherical and has no spin, and the rest of the core is frozen. The runs have no spin. The electron goes to the Fermi level. Our own classical correction, for a charge and its mirror image with the calculated dipole, takes out the repulsion of the hole's periodic images. Charges are Bader's, from critic2, and count the hole's own. They're only a rough guide to a shift, since a hole makes its atom's basin swell, and the border between two atoms of one element moves easily. So a species' gain of Bader electrons overstates what the hole draws from the slab, most of all where its atom is bonded to the surface. A bond here is a distance within about 0.4 Å of the sum of two covalent radii.", "scale": "The calculation gives only differences, so each functional is made to match one measured line of each element, which no shift depends on: Si 2p3/2 at 107.1 eV in SiH4 gas (our estimate from the 107.3 eV that Ozaki et al., 2016 give for Si 2p, which we take for the doublet's centre); Br 3d5/2 at 77.36 eV in HBr gas (as given by Beach, 1985); Ti 2p3/2 at 453.8 eV from the Fermi level in titanium (as given by the X-Ray Data Booklet); N 1s at 405.52 eV in NH3 gas (as given by Jana and Herbert, 2023).", "known_errors": "Our lab check was on faces of metals, clean and with atoms or small molecules. r²SCAN missed 19 measured shifts of the substrate's own top atoms by 0.07 eV on average, or 20% of their mean size (RPBE by 0.06 eV and PBEsol by 0.06 eV), and by 0.1 at most, and had the right sign in 15 of the 15 of 0.2 eV or more. It missed 34 binding energies by 0.20 eV on average, or 0.05% (RPBE by 0.26 eV and PBEsol by 0.27 eV), and by 0.7 at most. In a change of those from one species or surface to another it missed by 0.29 eV, or 23% of the changes' mean size. That met our own marks. It had no case like this one, with such a species on this sort of substrate, so these values' errors may be larger. The scale of Ti is set in a metallic crystal, and carries over to other materials less well. On such scales r²SCAN's binding energies of gases were off from measurements by -0.1 to +0.1 eV for Sn, -1.2 to -0.3 eV for Ti, -1.1 to -0.3 eV for Cr, +0.3 to +0.4 eV for Fe and +0.2 to +0.9 eV for Co (at most 0.3%), and no other element was tested. A distance between such a line and another element's has that error too, and shifts between like compounds should be surer. On the molecules by which we chose the PAW files, r²SCAN's shifts differed on average from those of all-electron PySCF, whose whole core relaxes, by 0.18 eV for Si (7%; 6 molecules; 0.11 eV in the final-state part alone), 0.08 eV for Br (3%; 4 molecules; 0.01 eV in the final-state part alone), 0.09 eV for Ti (3%; 3 molecules; 0.10 eV in the final-state part alone) and 0.04 eV for N (1%; 8 molecules; 0.02 eV in the final-state part alone). In tests on Al, Cu or Ru, a line moved by 0.02 eV on average and 0.07 at most with the holes twice as far apart, at the same coverage (6 holes, in PBEsol); by 0.01 eV on average and 0.02 at most with a finer k-mesh (6 holes, in PBEsol); by 0.04 eV on average and 0.14 at most with a cutoff of 600 eV and exact projectors (6 holes, in r²SCAN). At the top of a tall species the holes' distance moved one by 0.11 eV. No thicker slab of a metal was tested. No shift of a surface species from a free molecule was checked against measurements, and such a one also has the error of the face's vacuum level. The lines are for this coverage, and include the field of the species in the other cells. In three PBEsol tests outside metals, a quarter of the coverage moved a line by 0.14 to 0.37 eV, or 14 to 27% of the species' change to the vacuum level. A line also depends on its structure: bonds 0.02 Å shorter moved one molecule's Hf 4f by 0.22 eV.", "substrate": {"about": "Its own lines are of a hole in a supercell of 128 atoms of the bulk crystal, at the slab's calculated lattice. The scales' crystals have lattices of their own, so even a pure metal's line can differ a little from the one that sets its scale.", "binding_energy_eV": {"Ti 2p3/2": {"r²SCAN": 454.73, "RPBE": 454.75, "PBEsol": 454.76}, "N 1s": {"r²SCAN": 397.22, "RPBE": 397.22, "PBEsol": 397.43}}, "clean_face's_work_function_eV": {"r²SCAN": 2.71, "RPBE": 2.63, "PBEsol": 2.91}, "work_function_with_the_species_in_r²SCAN_eV": 4.46}, "lines": [{"line": "Si 2p3/2", "atom": "Si1", "which_is": "Si in Br3Si, bonded to 3 Br, and to Ti of the surface", "atoms_like_it_with_itself": 1, "bond_lengths_ang": {"Br": [2.24, 2.38, 2.41], "surface Ti": [2.68]}, "height_over_the_clean_face's_outermost_heavy_atom_ang": 2.5, "binding_energy_eV": {"r²SCAN": 101.65, "RPBE": 101.52, "PBEsol": 101.6}, "shifts": [{"from": "free SiBr4's Si bonded to 4 Br", "eV": {"r²SCAN": -5.3, "RPBE": -5.18, "PBEsol": -4.97}, "initial-state_part_in_r²SCAN_eV": -3.04, "final-state_part_in_r²SCAN_eV": -2.26}], "in_r²SCAN": {"bader_charge_without_and_with_the_hole_e": [1.33, 0.61], "species'_gain_of_bader_electrons_with_the_hole": 0.85, "correction_for_the_hole's_images_already_included_eV": -0.01}}, {"line": "Br 3d5/2", "atom": "Br2", "which_is": "Br, bonded to Ti of the surface", "atoms_like_it_with_itself": 1, "bond_lengths_ang": {"surface Ti": [2.51]}, "height_over_the_clean_face's_outermost_heavy_atom_ang": 2.6, "binding_energy_eV": {"r²SCAN": 68.34, "RPBE": 68.35, "PBEsol": 68.31}, "shifts": [{"from": "free SiBr4's Br bonded to Si", "eV": {"r²SCAN": -5.5, "RPBE": -5.46, "PBEsol": -5.31}, "initial-state_part_in_r²SCAN_eV": -3.26, "final-state_part_in_r²SCAN_eV": -2.24}], "in_r²SCAN": {"bader_charge_without_and_with_the_hole_e": [-0.65, 0.0], "species'_gain_of_bader_electrons_with_the_hole": 0.45, "correction_for_the_hole's_images_already_included_eV": -0.04}}, {"line": "Br 3d5/2", "atom": "Br3", "which_is": "Br in Br3Si, bonded to Si, and to Ti of the surface", "atoms_like_it_with_itself": 2, "bond_lengths_ang": {"Si": [2.41], "surface Ti": [2.76]}, "height_over_the_clean_face's_outermost_heavy_atom_ang": 2.7, "binding_energy_eV": {"r²SCAN": 69.92, "RPBE": 69.86, "PBEsol": 69.8}, "shifts": [{"from": "free SiBr4's Br bonded to Si", "eV": {"r²SCAN": -3.92, "RPBE": -3.95, "PBEsol": -3.82}, "initial-state_part_in_r²SCAN_eV": -1.75, "final-state_part_in_r²SCAN_eV": -2.17}], "in_r²SCAN": {"bader_charge_without_and_with_the_hole_e": [-0.65, -0.02], "species'_gain_of_bader_electrons_with_the_hole": 0.5, "correction_for_the_hole's_images_already_included_eV": -0.05}}, {"line": "Br 3d5/2", "atom": "Br4", "which_is": "Br in Br3Si, bonded to Si", "atoms_like_it_with_itself": 1, "bond_lengths_ang": {"Si": [2.24]}, "height_over_the_clean_face's_outermost_heavy_atom_ang": 4.6, "doubt": "The hole draws much of an electron from the slab, although it lies over 4 Å above the surface. That state may be weak in a spectrum, whose main line would then lie higher.", "binding_energy_eV": {"r²SCAN": 69.83, "RPBE": 69.78, "PBEsol": 69.71}, "shifts": [{"from": "free SiBr4's Br bonded to Si", "eV": {"r²SCAN": -4.01, "RPBE": -4.04, "PBEsol": -3.91}, "initial-state_part_in_r²SCAN_eV": -2.16, "final-state_part_in_r²SCAN_eV": -1.85}], "in_r²SCAN": {"bader_charge_without_and_with_the_hole_e": [-0.66, -0.03], "species'_gain_of_bader_electrons_with_the_hole": 0.6, "correction_for_the_hole's_images_already_included_eV": -0.14}}, {"line": "Ti 2p3/2", "atom": "Ti5", "which_is": "surface Ti bonded to 5 N, and to Si of the species", "atoms_like_it_with_itself": 1, "bond_lengths_ang": {"N": [2.09, 2.1, 2.12, 2.13, 2.15], "species Si": [2.68]}, "height_over_the_clean_face's_outermost_heavy_atom_ang": -0.1, "binding_energy_eV": {"r²SCAN": 454.79, "RPBE": 454.77, "PBEsol": 454.76}, "shifts": [{"from": "the substrate's own line", "eV": {"r²SCAN": 0.06, "RPBE": 0.02, "PBEsol": 0.0}, "initial-state_part_in_r²SCAN_eV": 0.06, "final-state_part_in_r²SCAN_eV": 0.0}], "in_r²SCAN": {"bader_charge_without_and_with_the_hole_e": [1.8, 1.42], "correction_for_the_hole's_images_already_included_eV": 0.0}}, {"line": "Ti 2p3/2", "atom": "Ti6", "which_is": "surface Ti bonded to 5 N, and to Br of the species", "atoms_like_it_with_itself": 3, "bond_lengths_ang": {"N": [2.06, 2.11, 2.12, 2.12, 2.12], "species Br": [2.81]}, "height_over_the_clean_face's_outermost_heavy_atom_ang": -0.1, "binding_energy_eV": {"r²SCAN": 454.96, "RPBE": 454.94, "PBEsol": 454.94}, "shifts": [{"from": "the substrate's own line", "eV": {"r²SCAN": 0.23, "RPBE": 0.19, "PBEsol": 0.19}, "initial-state_part_in_r²SCAN_eV": 0.34, "final-state_part_in_r²SCAN_eV": -0.11}], "in_r²SCAN": {"bader_charge_without_and_with_the_hole_e": [1.86, 1.48], "range_of_the_like_atoms'_initial-state_shifts_from_this_one_eV": [-0.03, 0.23], "correction_for_the_hole's_images_already_included_eV": 0.0}}], "agreement_of_the_functionals": {"shifts_whose_sign_they_agree_on": 5, "shifts_whose_sign_they_disagree_on": 0, "other_shifts_within_0.1_eV_of_zero_in_one_or_more": 1, "their_mean_span": "0.15 eV, or 5% of the shifts' mean size"}, "clean_face's_top_atoms'_binding_energies_in_r²SCAN_eV": ["Ti bonded to 5 N, 0.2 Å deep: 454.80", "Ti bonded to 6 N, 2.2 Å deep: 454.55"], "structure": {"about": "In Å, with z along the outward normal. The atoms with lines are numbered, and the rest of the species and the slab's nearest atoms follow.", "cell_ang": [[10.77, 0.0, 0.0], [0.0, 10.77, 0.0], [0.0, 0.0, 21.0]], "atoms": ["Si1 0.00 0.00 0.00", "Br2 -2.33 -2.81 0.02", "Br3 1.17 2.10 0.14", "Br4 -0.86 0.00 2.06", "Ti5 -0.63 -0.13 -2.60", "Ti6 1.88 -1.80 -2.60", "Br 1.80 -1.54 0.19", "N 1.87 -1.79 -4.67", "N -0.61 -0.14 -4.68", "N -2.69 -0.54 -2.57", "N 2.29 -3.87 -2.55", "N 1.48 0.28 -2.61", "N 3.96 -1.38 -2.56", "N -1.04 1.95 -2.57", "N -0.20 -2.21 -2.59", "Ti -2.27 -2.63 -2.48", "Ti 1.06 2.36 -2.60", "Ti -2.66 -0.57 -4.69", "Ti -1.01 1.92 -4.69", "Ti -0.21 -2.19 -4.68", "Ti 2.28 -3.85 -4.69", "Ti 3.93 -1.38 -4.69", "Ti 1.44 0.27 -4.68", "Ti 4.36 -3.45 -2.69", "Ti -3.10 1.53 -2.69", "Ti 0.21 -4.27 -2.68", "Ti 3.54 0.69 -2.68", "N -1.85 -4.71 -2.61", "N 6.41 -3.04 -2.60", "N 3.14 2.77 -2.57"]}, "run_times": ["the ground state of a slab in VASP, in PBEsol and then RPBE and then r²SCAN (109 atoms): 3,277 s on 16 vCPUs (AMD EPYC).", "a core hole of a slab in VASP, in PBEsol and then RPBE and then r²SCAN, 6 runs (109 atoms): 2,923 to 4,451 s each on 16 vCPUs (AMD EPYC)."]}